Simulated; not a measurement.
{"fragment": "Ru(cyclo[CH2CHCHCHCHCH])(C6H6)", "formula": "RuC12H13", "abbreviations": {"C6H6": "benzene, C6H6"}, "face": "Ru(10-11)", "about": "Part of a network of reactions for the thermal atomic layer deposition of Ru on itself. The slab was cut from the crystal at rev-vdW-DF2's lattice (a = 2.711, c = 4.276 Å), and is 6.5 Å thick, with its lowest 50% of atoms held. In rev-vdW-DF2 its surface energy is 10% above that of the lowest face that was tried, (0001). In rev-vdW-DF2's tests of this slab with Cl, CO and an adatom, a finer k-mesh than the energies' moved an energy of adsorption by up to 0.02 eV (1.0%), a wider cell (where the site was the same) by 0.008 eV (0.4%), and more held layers by 0.09 eV (4.8%), where the percentages are of those energies' mean size.", "method": "Plane-wave PAW DFT. rev-vdW-DF2 made the structures and vibrations, from starts that learned potentials proposed, and r²SCAN+rVV10, optB88-vdW and RPBE are single points on those structures. optB88-vdW is close kin to rev-vdW-DF2, so their agreement shows little, and RPBE has no dispersion, so it binds large fragments too weakly. A star marks what is adsorbed. Each fragment is alone in its cell on a clean face, where a film that grows is crowded and rough. Energies are electronic, with no zero-point energy unless they say so. The slab is Ru96, with its lowest 48 atoms held, in a cell of 1.59 nm² by 25 Å, with a dipole correction. Its k-mesh is 2×2 shifted for structures and 2×2 shifted for energies, which are extrapolated from a Gaussian smearing of 0.2 eV. Each energy had a search for lower electronic states. rev-vdW-DF2's also tested for a magnet, and the other methods have spin only where it found one. Free molecules and solids were relaxed in rev-vdW-DF2 too, in cells and meshes of their own, and each method has one cutoff for them and the slab. Atoms count as bonded within 1.22 times the sum of their covalent radii plus 0.1 Å, and hollows of different stacking aren't told apart. Wavenumbers are with the slab held still, so by the reduced mass the stretch of a bond to one of its atoms is too low, by up to about half where that atom is much the lighter.", "search": "The learned potential PET-MAD relaxed 112 starts, which were made by docking it at random sites. It then tried 96 changes to the lowest. Another learned potential relaxed 144 more starts. DFT relaxed 3 of the proposed structures.", "known_errors": ["Against 9 binding energies of H, O and small molecules on Ru, Rh and Ir, derived from measurements, the mean absolute error was 0.33 eV (29% of the mean size) in rev-vdW-DF2, 0.49 (43%) in r²SCAN+rVV10, 0.33 (29%) in optB88-vdW and 0.29 (25%) in RPBE. In rev-vdW-DF2, all of them were too strong. RPBE's error is mostly that of NH₃ and two alkanes, which it binds too weakly or not at all. In rev-vdW-DF2, 7 differences between them of over 0.2 eV (0.61 on average) were 25% off, and 100% had the right sign. So rev-vdW-DF2 missed our pass mark (0.2 eV and 25%, with differences under 50% off and 85% right in sign). Trends between faces are barely tested. No measured case had a halogen, a precursor or a large ligand, or was on Mo or a compound.", "In all 26 whole reactions that were checked against tabulated enthalpies (of metal halides, carbonyls and RuO₄), all four methods put the way from the gaseous precursor to the film too far uphill, by a mean 1.6 to 1.9 eV a molecule (47% to 57% of the mean size). Their spread doesn't show this error, and how it's shared among the steps is unknown.", "A random 75 early fragments were searched again, about three times as hard and from another seed. In rev-vdW-DF2 that found a state over 0.1 eV lower (3% of a mean formation energy) in 6 of them, by at most 0.8 eV. The larger ones among them had had about 50 to 65 starts on PET-MAD, where later ones have 112."], "first_starts_that_became_something_else_on_PET-MAD": {"Ru(C6H6)2* + H*": 2, "Ru(cyclo[CCH2CHCHCHCH])(C6H6)* + H*": 2, "Ru(cyclo[CH2CHCHCHCHCH])(cyclo[CCHCHCHCHCH])* + H*": 2, "Ru(cyclo[CCHCH2CHCHCH])(C6H6)* + H*": 2, "others": 8}, "formation_energy_eV": {"reaction": "Ru(solid) + 12 CH4(g) → Ru(cyclo[CH2CHCHCHCHCH])(C6H6)* + 17.5 H2(g)", "rev-vdW-DF2": 8.9, "r²SCAN+rVV10": 9.96, "optB88-vdW": 9.08, "RPBE": 13.57, "range": "4.67 eV, 45% of their mean size (1.06 eV without RPBE)", "signs": "agree"}, "in_rev-vdW-DF2": {"bonded": "Ru to 5 Ru; C to 1 Ru (×9)", "bonds_to_the_slab_Å": {"Ru1–Ru(s)": [2.32, 2.4, 2.81, 2.86, 2.9], "C2–Ru(s)": [2.22], "C4–Ru(s)": [2.2], "C6–Ru(s)": [2.16], "C13–Ru(s)": [2.24], "C15–Ru(s)": [2.27], "C17–Ru(s)": [2.38], "C21–Ru(s)": [2.31], "C23–Ru(s)": [2.33], "C25–Ru(s)": [2.13]}, "own_bonds_Å": {"C2–C4": 1.47, "C4–C6": 1.44, "C6–C8": 1.52, "Ru1–C11": 2.18, "C8–C11": 1.53, "C2–C13": 1.44, "C11–C13": 1.47, "C15–C17": 1.44, "Ru1–C19": 2.15, "C17–C19": 1.46, "C19–C21": 1.46, "C21–C23": 1.43, "C15–C25": 1.47, "C23–C25": 1.46}, "bader_charge_e": -0.64, "bader_charges_e": {"Ru1": 0.3, "C2": -0.16, "C4": -0.16, "C6": -0.11, "C8": 0.06, "C11": -0.13, "C13": -0.11, "C15": -0.12, "C17": -0.11, "C19": -0.11, "C21": -0.1, "C23": -0.12, "C25": -0.1}, "work_function_eV": {"clean": 5.2, "with_it": 4.14}, "d_band_centre_of_the_bonded_atoms_when_clean_eV": -1.38, "largest_move_of_a_slab_atom_Å": 0.23, "wavenumbers_cm-1": "71 74 98 114 120 159 165 198 201 234 264 278 311 342 354 376 389 468 501 518 521 540 542 559 602 757 762 781 787 791 793 801 817 841 846 867 877 884 906 923 925 933 951 984 1013 1035 1051 1084 1106 1111 1114 1169 1227 1253 1270 1310 1311 1332 1343 1355 1357 1368 1370 1403 1412 2739 2752 2834 2929 2936 2945 2958 2984 3006 3014 3045 3061 3068", "poses_and_their_eV_above_it_on_the_structures_mesh": [["Ru to 5 Ru; C to 1 Ru (×9)", 0.0], ["Ru to 4 Ru; C to 1 Ru (×9)", 0.44], ["Ru to 4 Ru; C to 1 Ru (×9)", 0.61]], "structure_Å": "Ru1 0.00 0.00 1.43; C2 2.61 -2.86 1.82; H3 3.70 -3.10 1.93; C4 1.69 -4.01 1.80; H5 2.16 -5.02 1.92; C6 0.34 -3.83 2.27; H7 -0.19 -4.74 2.58; C8 -0.01 -2.62 3.12; H9 -1.09 -2.39 3.01; H10 0.12 -2.94 4.18; C11 0.85 -1.37 2.90; H12 0.87 -0.73 3.80; C13 2.19 -1.60 2.37; H14 2.98 -0.90 2.68; C15 -1.81 3.20 2.03; H16 -1.61 4.26 2.22; C17 -0.85 2.26 2.54; H18 0.07 2.66 2.97; C19 -1.25 0.91 2.93; H20 -0.89 0.53 3.89; C21 -2.56 0.46 2.48; H22 -2.93 -0.50 2.86; C23 -3.52 1.39 1.97; H24 -4.59 1.12 2.08; C25 -3.21 2.81 1.85; H26 -3.97 3.52 2.21; Ru(s) -0.59 -1.38 -0.33; Ru(s) 1.35 0.99 -0.29; Ru(s) 2.04 -1.54 0.13; Ru(s) -0.69 2.53 0.18; Ru(s) -2.50 0.32 0.18; Ru(s) 0.31 -3.78 0.10; Ru(s) -3.37 2.92 -0.28"}, "notes_on_the_results": {"doubts": ["It has a ring that lies on the slab, and holds its Ru by only one carbon, so it's well on the way to splitting."]}, "run_times": ["a search for a fragment's poses with the learned potential PET-MAD (122 atoms): 1,721 s on 16 vCPUs (Intel Xeon).", "relaxations with a learned potential, and not DFT (122 atoms): 28 s on one shared H100.", "rev-vdW-DF2 relaxation of a slab, 4 runs (96 to 122 atoms): 107 to 1,039 s each on 16 vCPUs (Intel Xeon).", "rev-vdW-DF2 single point on a slab, with a search for lower electronic states, 3 runs (96 to 122 atoms): 45 to 644 s each on 16 vCPUs (AMD EPYC, Intel Xeon).", "r²SCAN+rVV10 single point on a slab, with a search for lower electronic states, 2 runs (96 to 122 atoms): 422 to 448 s each on 16 vCPUs (AMD EPYC, Intel Xeon).", "optB88-vdW single point on a slab, with a search for lower electronic states, 2 runs (96 to 122 atoms): 58 to 125 s each on 16 vCPUs (AMD EPYC, Intel Xeon).", "RPBE single point on a slab, with a search for lower electronic states, 2 runs (96 to 122 atoms): 39 to 257 s each on 16 vCPUs (AMD EPYC, Intel Xeon).", "rev-vdW-DF2 force constants of an adsorbate by finite differences in the DFT code, 5 runs (122 atoms): 1,442 to 2,218 s each on 16 vCPUs (AMD EPYC, Intel Xeon)."]}